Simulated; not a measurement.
{"formula": "Ba8AuSb5", "space_group": "I-4", "property": "electric field gradients and quadrupole couplings", "method": {"name": "r²SCAN+rVV10", "program": "dft", "known_error": "These runs use's own PAW data, which differ from the ground state's."}, "notes": ["The gradients are for atoms at rest. Vzz is the tensor's principal value of largest size. A coupling is the size of eQVzz/h, for the isotope's tabulated quadrupole moment Q (Stone, IAEA, INDC(NDS)-0833, 2021). A site's number counts its element's sites in the structure's order.", "Spin–orbit coupling is left out, which can move the gradients at and beside Au and Sb. In our tests it moved some heavy elements' by next to nothing, and Bi's in Bi₂Se₃ by over half.", "The remaining notes are on the crystal's structure and ground state.", "Without spin–orbit coupling, a narrow gap in r²SCAN+rVV10 of a compound of Sb, Te, Hg or Tl can be too wide as well as too narrow.", "With spin–orbit coupling a gap in r²SCAN+rVV10 is usually too narrow, so it needn't be nearer the real one than the gap without."], "caution": "Some of these results are doubtful; see the notes after them.", "values": {"sites": {"Ba1": {"Vzz_1e21_V_per_m2": 8.0, "asymmetry": 0.51, "isotope": "137Ba", "quadrupole_coupling_size_MHz": 45.6, "highest_NQR_line_MHz": 23.8}, "Ba2": {"Vzz_1e21_V_per_m2": 9.72, "asymmetry": 0.81, "isotope": "137Ba", "quadrupole_coupling_size_MHz": 55.5, "highest_NQR_line_MHz": 30.6}, "Au": {"Vzz_1e21_V_per_m2": -0.9, "asymmetry": 0.0, "Vzz_axis": "along c", "isotope": "197Au", "quadrupole_coupling_size_MHz": 11.9, "highest_NQR_line_MHz": 5.93}, "Sb1": {"Vzz_1e21_V_per_m2": 5.29, "asymmetry": 0.0, "isotope": "121Sb", "quadrupole_coupling_size_MHz": 69.4, "highest_NQR_line_MHz": 20.8}, "Sb2": {"Vzz_1e21_V_per_m2": -6.45, "asymmetry": 0.86, "isotope": "121Sb", "quadrupole_coupling_size_MHz": 84.7, "highest_NQR_line_MHz": 22.9}}}, "structure": {"cell": {"a": 10.411, "c": 10.387}, "sites": [["Ba", "8g", 0.0737, 0.1814, 0.3108], ["Ba", "8g", 0.0754, 0.3285, 0.9495], ["Au", "2a", 0, 0, 0], ["Sb", "2c", 0, 0.5, 0.25], ["Sb", "8g", 0.1285, 0.2518, 0.6286]], "relaxed_in": "r²SCAN+rVV10", "starting_structure": "a calculated one from the Alexandria database"}, "ground_state": {"method": "r²SCAN+rVV10", "program": "dft", "energy_above_hull_meV_per_atom": 0, "magnetic_order": "none"}, "notes_on_the_results": {"notes": ["By Löwdin's projections in the DFT code, Au's d orbitals hold 9.82 electrons, and dxy + dx²−y² − (dxz + dyz)/2 − dz² is −0.01, with z along the axis of Vzz. These counts move charge from anions to cations, so they compare only between sites with like neighbours, and to about 0.03 electron. A positive imbalance makes Vzz more positive, but uneven p orbitals, which aren't counted, often outweigh it.", "The gradient at Au is less sure than the known error says. Those of linear gold(I) were 11 to 38% too small, and those of square-planar gold(III) up to 1.9 mm/s off, most of all where the measured one is near zero.", "Where the asymmetry is near 1, Vzz's sign and axis say little."]}, "run_times": {"this_property": ["r²SCAN+rVV10 single point with electric field gradients (14 atoms, 4×4×4 k-mesh): 20 s on 4 vCPUs (Intel Xeon).", "r²SCAN+rVV10 single point (14 atoms, 4×4×4 k-mesh): 58 s on 4 vCPUs (AMD EPYC).", "Together these used 5.2 vCPU-minutes."]}}